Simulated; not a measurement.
{"material": "Pt₃Sn on Si(110)", "family": "metallic compounds on silicon and germanium", "design": {"semiconductor": "Si", "face": "(110)", "contact": "Pt3Sn"}, "name": "Pt₃Sn on Si(110)", "semiconductor": "Si", "semiconductor_face": "(110)", "contact": "Pt3Sn", "contact_structure": "relaxed from COD 1523555", "contact_space_group": "Pm-3m", "spin": "none, so any magnetic order is left out", "terminating_element": null, "segregated_element": null, "method": "Periodic cells of alternating semiconductor and contact, each with two interfaces and its own orientation of the contact, which takes the strain. The learned potential PET-MAD chose each cell's endings and arrangement. Our DFT code then relaxed all but the semiconductor's middle in r²SCAN (PAW, 480 eV). A barrier joins r²SCAN's Fermi level to the bulk's HSE06 band edges through the electrostatic potential in that middle, with spin–orbit coupling in the valence edge. It and the interface energy are means of the cell's two interfaces. The interface energy is against the bulk semiconductor and the strained contact, whose strain energy is the learned potential's, at the chemical potentials given, which are in the middle of any range that is left free, and against the pure element for any added atoms. That with no reservoir has each cell at the potentials that favour it least, of those that the two crystals allow. A relaxation has settled once its forces are under 0.12 eV/Å and the next step promises under 0.03 eV, or once they are under 0.35 eV/Å and two steps have gained under 0.03 eV.", "check_against_measurements": {"summary": "This method failed its comparison with measurements on such contacts. Against published barriers of 12 compound contacts on Si and Ge, half of them sputtered nitrides and most with one reading, it was 0.30 eV off (root mean square). The difference between two contacts was 0.36 eV off, which is worse than the 0.26 eV of predicting none, and had the right sign in only 7 of 18 pairs that differ by 0.2 eV or more. Three of the nitrides, including the worst miss, had an amorphous layer at the interface, which the calculation lacks, but it fails without them too. SiGe and interface energies are unchecked. So these values are this method's, and aren't known to be a real contact's.", "properties": {}}, "notes": ["every interface is clean and at 0 K; the search lets the outer 3 to 4 Å of each crystal mix, which for a reactive metal can take up most or all of the contact, as that may be only 11 Å thick", "the search is short and can miss the lowest arrangement, and the barriers have no image lowering or band bending", "the k-mesh is shifted to leave out the zone's centre, so states at a band's very edge aren't sampled; a negative barrier means that the Fermi level lies in the band, and its size is rough", "VASP supplied the band edges' small steps from the k-mesh to the true extrema, and the spin–orbit shift"], "caution": "Some of these results are doubtful; see the notes after them.", "electron_barrier_eV": 0.7, "hole_barrier_eV": 0.42, "hse06_band_gap_eV": 1.12, "interface_energy_J_per_m2": -1.11, "interface_energy_with_no_reservoir_J_per_m2": -0.76, "values_are": "means over the cells", "cells_without_a_result": 0, "barrier_standard_error_eV": 0.14, "barrier_standard_error_is": "from the difference between a cell's two interfaces", "chemical_potentials_against_the_elements_eV": {"Si": 0.0, "Pt": -0.28, "Sn": -0.85}, "cells": [{"contact_face": "(110)", "contact_strains_percent": [-4.5, -4.5], "area_angstrom2": 41.8, "formula": "Pt28Si52Sn7", "electron_barrier_eV": 0.8, "hole_barrier_eV": 0.32, "interface_energy_J_per_m2": -1.41, "rough_electron_barriers_at_the_semiconductors_upper_and_lower_faces_from_the_field_in_its_middle_eV": [0.44, 1.16], "k_mesh": [4, 4, 1], "largest_force_eV_per_angstrom": 0.035, "relaxation_settled": true, "thickest_mixed_layer_angstrom": 4.9, "contact_atoms": 35, "contact_atoms_over_3.6_angstrom_from_the_semiconductors": 9, "structure_from_the_learned_potential": {"lattice_angstrom": [[3.846, 5.44, 0.0], [-3.846, 5.44, 0.0], [1.205, -3.34, 38.296]], "species": ["Pt", "Pt", "Pt", "Pt", "Sn", "Sn", "Pt", "Pt", "Si", "Si", "Pt", "Pt", "Pt", "Pt", "Si", "Si", "Si", "Si", "Si", "Si", "Si", "Si", "Si", "Si", "Si", "Si", "Si", "Si", "Si", "Si", "Si", "Si", "Si", "Si", "Si", "Si", "Si", "Si", "Si", "Si", "Si", "Si", "Si", "Si", "Si", "Si", "Si", "Si", "Si", "Si", "Si", "Si", "Si", "Si", "Si", "Si", "Si", "Si", "Si", "Si", "Pt", "Pt", "Pt", "Si", "Pt", "Pt", "Si", "Pt", "Sn", "Pt", "Si", "Pt", "Pt", "Pt", "Si", "Pt", "Pt", "Sn", "Sn", "Pt", "Pt", "Pt", "Pt", "Pt", "Pt", "Sn", "Sn"], "cartesian_positions_angstrom": [[1.935, 3.954, -16.398], [-1.899, 3.95, -16.394], [-1.911, 6.65, -16.296], [1.949, 6.646, -16.277], [0.016, 8.05, -14.975], [0.024, 2.614, -14.962], [0.024, 10.67, -14.636], [0.012, 5.236, -14.636], [-1.907, 5.451, -13.114], [1.94, 5.45, -13.132], [0.012, 1.583, -12.528], [0.019, 7.026, -12.534], [0.005, 9.685, -11.845], [0.009, 4.245, -11.844], [-1.912, 2.763, -11.436], [1.936, 2.755, -11.438], [0.01, -0.047, -9.759], [0.012, 5.394, -9.759], [1.935, 6.785, -9.545], [-1.913, 6.782, -9.544], [0.006, 9.527, -7.747], [0.007, 4.085, -7.751], [-1.918, 2.727, -7.66], [1.93, 2.726, -7.661], [-1.917, 6.795, -5.759], [1.925, 6.795, -5.759], [-3.844, 5.434, -5.792], [0.003, 5.429, -5.796], [0.0, 9.519, -3.846], [0.0, 4.08, -3.846], [1.923, 2.72, -3.846], [-1.923, 2.72, -3.846], [-1.923, 6.8, -1.923], [1.923, 6.8, -1.923], [-3.846, 5.44, -1.923], [0.0, 5.44, -1.923], [0.0, 9.519, 0.0], [0.0, 4.08, 0.0], [-1.923, 8.159, 0.0], [-1.923, 2.72, 0.0], [-1.923, 6.8, 1.923], [1.923, 6.8, 1.923], [-3.846, 5.44, 1.923], [0.0, 5.44, 1.923], [0.0, 9.519, 3.846], [0.0, 4.08, 3.846], [-1.923, 8.159, 3.846], [-1.923, 2.72, 3.846], [-1.924, 6.79, 5.77], [1.916, 6.782, 5.749], [-3.848, 5.454, 5.786], [-0.011, 5.446, 5.752], [-0.019, 4.04, 7.618], [1.883, 8.144, 7.643], [1.922, 2.743, 7.656], [0.005, 9.519, 7.692], [1.625, 6.992, 9.677], [0.318, 5.086, 9.678], [-2.064, 7.587, 9.924], [0.289, 10.027, 10.003], [-0.184, 1.261, 10.873], [-1.532, 5.423, 11.048], [-0.159, 8.048, 11.184], [-1.633, 3.101, 11.619], [0.83, 3.806, 11.583], [-0.366, 10.192, 12.962], [1.183, 5.475, 13.305], [1.329, 7.921, 13.707], [0.162, 1.908, 13.626], [-0.985, 6.499, 13.627], [-2.283, 4.774, 14.575], [1.729, 3.695, 14.812], [3.465, 5.733, 15.734], [-0.87, 3.288, 15.85], [-0.67, 7.399, 15.785], [1.295, 1.908, 17.185], [1.136, 7.3, 17.182], [-2.598, 4.616, 17.514], [1.192, 4.66, 17.249], [-0.634, 3.289, 18.798], [-0.765, 8.734, 18.811], [-0.678, 6.028, 18.88], [3.1, 6.018, 18.797], [-2.634, 4.614, 20.37], [1.232, 4.628, 20.406], [1.242, 7.379, 20.378], [1.206, 1.922, 20.386]]}, "structure_relaxed_in_r2scan": {"lattice_angstrom": [[3.846, 5.44, 0.0], [-3.846, 5.44, 0.0], [1.222, -3.274, 38.319]], "species": ["Pt", "Pt", "Pt", "Pt", "Sn", "Sn", "Pt", "Pt", "Si", "Si", "Pt", "Pt", "Pt", "Pt", "Si", "Si", "Si", "Si", "Si", "Si", "Si", "Si", "Si", "Si", "Si", "Si", "Si", "Si", "Si", "Si", "Si", "Si", "Si", "Si", "Si", "Si", "Si", "Si", "Si", "Si", "Si", "Si", "Si", "Si", "Si", "Si", "Si", "Si", "Si", "Si", "Si", "Si", "Si", "Si", "Si", "Si", "Si", "Si", "Si", "Si", "Pt", "Pt", "Pt", "Si", "Pt", "Pt", "Si", "Pt", "Sn", "Pt", "Si", "Pt", "Pt", "Pt", "Si", "Pt", "Pt", "Sn", "Sn", "Pt", "Pt", "Pt", "Pt", "Pt", "Pt", "Sn", "Sn"], "cartesian_positions_angstrom": [[1.936, 3.889, -16.381], [-1.907, 3.883, -16.342], [-1.912, 6.595, -16.35], [1.938, 6.583, -16.314], [0.005, 7.974, -14.963], [0.023, 2.536, -14.954], [0.014, 10.609, -14.624], [0.016, 5.176, -14.627], [-1.91, 5.295, -13.086], [1.935, 5.315, -13.089], [0.023, 1.532, -12.551], [-0.005, 6.977, -12.556], [0.009, 9.661, -11.804], [0.011, 4.221, -11.807], [-1.914, 2.776, -11.408], [1.934, 2.784, -11.393], [0.008, -0.014, -9.724], [0.009, 5.424, -9.726], [1.931, 6.798, -9.521], [-1.915, 6.796, -9.516], [0.005, 9.539, -7.733], [0.005, 4.099, -7.734], [-1.918, 2.743, -7.642], [1.929, 2.743, -7.638], [-1.92, 6.801, -5.75], [1.926, 6.802, -5.752], [-3.843, 5.442, -5.788], [0.003, 5.442, -5.789], [0.0, 9.519, -3.846], [0.0, 4.08, -3.846], [1.923, 2.72, -3.846], [-1.923, 2.72, -3.846], [-1.923, 6.8, -1.923], [1.923, 6.8, -1.923], [-3.846, 5.44, -1.923], [0.0, 5.44, -1.923], [0.0, 9.519, 0.0], [0.0, 4.08, 0.0], [-1.923, 8.159, 0.0], [-1.923, 2.72, 0.0], [-1.923, 6.8, 1.923], [1.923, 6.8, 1.923], [-3.846, 5.44, 1.923], [0.0, 5.44, 1.923], [0.0, 9.519, 3.846], [0.0, 4.08, 3.846], [-1.923, 8.159, 3.846], [-1.923, 2.72, 3.846], [-1.932, 6.777, 5.753], [1.908, 6.785, 5.747], [-3.86, 5.45, 5.776], [-0.013, 5.442, 5.746], [-0.034, 4.032, 7.609], [1.868, 8.143, 7.642], [1.909, 2.727, 7.631], [-0.022, 9.522, 7.686], [1.581, 7.002, 9.675], [0.314, 5.07, 9.672], [-2.096, 7.599, 9.912], [0.266, 10.016, 10.011], [-0.21, 1.263, 10.861], [-1.544, 5.422, 11.025], [-0.198, 8.033, 11.188], [-1.636, 3.12, 11.558], [0.868, 3.812, 11.59], [-0.338, 10.138, 12.971], [1.265, 5.496, 13.285], [1.386, 7.916, 13.652], [0.242, 1.912, 13.585], [-0.92, 6.465, 13.609], [-2.265, 4.776, 14.502], [1.754, 3.719, 14.838], [3.522, 5.8, 15.713], [-0.854, 3.288, 15.849], [-0.635, 7.404, 15.719], [1.352, 1.958, 17.133], [1.118, 7.338, 17.162], [-2.582, 4.632, 17.479], [1.216, 4.706, 17.235], [-0.617, 3.31, 18.789], [-0.748, 8.756, 18.849], [-0.684, 6.052, 18.876], [3.141, 6.046, 18.72], [-2.636, 4.668, 20.376], [1.253, 4.699, 20.388], [1.276, 7.411, 20.399], [1.2, 1.957, 20.421]]}}, {"contact_face": "(110)", "contact_strains_percent": [-4.5, -4.5], "area_angstrom2": 62.8, "formula": "Pt44Si80Sn12", "electron_barrier_eV": 0.6, "hole_barrier_eV": 0.51, "interface_energy_J_per_m2": -1.1, "rough_electron_barriers_at_the_semiconductors_upper_and_lower_faces_from_the_field_in_its_middle_eV": [0.79, 0.42], "depth_of_the_deepest_atom_whose_bonding_differs_from_the_bulks_angstrom": 5.9, "k_mesh": [4, 4, 1], "largest_force_eV_per_angstrom": 0.084, "relaxation_settled": true, "thickest_mixed_layer_angstrom": 7.2, "contact_atoms": 56, "contact_atoms_over_3.6_angstrom_from_the_semiconductors": 17, "structure_from_the_learned_potential": {"lattice_angstrom": [[3.846, 5.44, 0.0], [-7.693, 5.44, 0.0], [-2.821, 1.853, 39.508]], "species": ["Pt", "Pt", "Pt", "Pt", "Pt", "Si", "Sn", "Pt", "Si", "Sn", "Sn", "Pt", "Pt", "Pt", "Si", "Pt", "Si", "Pt", "Si", "Si", "Pt", "Si", "Si", "Si", "Pt", "Si", "Pt", "Si", "Pt", "Si", "Si", "Pt", "Si", "Si", "Si", "Si", "Si", "Si", "Si", "Si", "Si", "Si", "Si", "Si", "Si", "Si", "Si", "Si", "Si", "Si", "Si", "Si", "Si", "Si", "Si", "Si", "Si", "Si", "Si", "Si", "Si", "Si", "Si", "Si", "Si", "Si", "Si", "Si", "Si", "Si", "Si", "Si", "Si", "Si", "Si", "Si", "Si", "Si", "Si", "Si", "Si", "Si", "Si", "Si", "Si", "Si", "Si", "Si", "Si", "Si", "Pt", "Si", "Pt", "Si", "Pt", "Pt", "Si", "Si", "Pt", "Si", "Pt", "Pt", "Si", "Pt", "Pt", "Pt", "Si", "Sn", "Si", "Si", "Sn", "Sn", "Pt", "Pt", "Pt", "Pt", "Pt", "Pt", "Pt", "Sn", "Pt", "Sn", "Pt", "Sn", "Pt", "Pt", "Pt", "Pt", "Pt", "Pt", "Pt", "Sn", "Pt", "Sn", "Pt", "Sn"], "cartesian_positions_angstrom": [[-4.056, 9.301, -15.754], [-0.371, 6.539, -15.582], [-3.087, 5.686, -15.706], [-1.637, 2.004, -15.564], [1.054, 2.852, -15.43], [1.694, 5.1, -14.741], [-4.33, 3.539, -14.582], [-5.92, 5.705, -14.416], [-0.155, 1.673, -13.72], [-4.005, 7.501, -13.805], [-1.517, 5.154, -13.596], [1.241, 6.593, -12.842], [-4.246, 10.155, -12.977], [0.7, 3.733, -12.713], [-5.305, 5.148, -12.115], [-3.43, 3.626, -12.048], [-1.13, 2.695, -11.551], [-3.036, 6.343, -11.583], [-0.712, 7.056, -11.316], [2.483, 3.765, -10.958], [-6.914, 4.897, -10.279], [-1.828, 4.692, -10.298], [-5.136, 6.916, -10.092], [-0.996, 1.11, -9.856], [0.625, 5.183, -10.202], [-2.902, 7.917, -9.787], [-4.547, 3.281, -9.48], [-2.905, 4.606, -8.218], [0.834, 1.652, -8.229], [-3.156, 10.1, -7.869], [0.587, 6.952, -8.679], [-3.701, 6.885, -7.668], [0.593, 4.243, -7.972], [-1.411, 2.662, -7.669], [-1.248, 8.942, -7.156], [-5.066, 8.915, -7.106], [-1.871, 6.979, -5.962], [-5.84, 6.85, -5.842], [-1.949, 1.401, -5.747], [-4.09, 5.249, -5.867], [-0.134, -0.036, -5.716], [-0.015, 5.453, -5.919], [-3.846, 4.08, -3.846], [-3.846, 9.519, -3.846], [0.0, 4.08, -3.846], [-1.923, 8.159, -3.846], [1.923, 2.72, -3.846], [-1.923, 2.72, -3.846], [-1.923, 6.8, -1.923], [-5.77, 6.8, -1.923], [-1.923, 1.36, -1.923], [-3.846, 5.44, -1.923], [0.0, 0.0, -1.923], [0.0, 5.44, -1.923], [-3.846, 4.08, 0.0], [-3.846, 9.519, 0.0], [0.0, 4.08, 0.0], [-1.923, 8.159, 0.0], [1.923, 2.72, 0.0], [-1.923, 2.72, 0.0], [-1.923, 6.8, 1.923], [-5.77, 6.8, 1.923], [-1.923, 1.36, 1.923], [-3.846, 5.44, 1.923], [0.0, 0.0, 1.923], [0.0, 5.44, 1.923], [-3.846, 4.08, 3.846], [-3.846, 9.519, 3.846], [0.0, 4.08, 3.846], [-1.923, 8.159, 3.846], [1.923, 2.72, 3.846], [-1.923, 2.72, 3.846], [-1.928, 6.775, 5.725], [-5.766, 6.824, 5.822], [-1.932, 1.326, 5.724], [-3.855, 5.444, 5.802], [0.005, 0.007, 5.779], [-0.009, 5.414, 5.778], [-1.937, 8.205, 7.558], [-1.945, 2.641, 7.642], [-0.037, 4.027, 7.693], [-3.84, 4.044, 7.712], [-5.762, 8.18, 7.786], [-3.839, 9.579, 7.741], [-1.705, 6.998, 9.506], [1.87, 6.7, 9.548], [-0.06, 5.326, 9.66], [-7.632, 5.478, 9.731], [-5.853, 7.06, 9.897], [-3.948, 4.629, 10.024], [-3.64, 6.83, 10.814], [-2.426, 3.027, 11.03], [-1.341, 8.498, 11.373], [-3.651, 9.352, 11.527], [-0.422, 4.264, 11.727], [1.922, 2.796, 11.953], [-1.886, 6.045, 12.276], [0.757, 5.814, 13.127], [3.08, 5.449, 13.176], [-3.924, 4.034, 13.255], [-2.078, 2.58, 13.39], [-3.898, 6.324, 13.646], [-6.375, 6.603, 13.652], [-2.433, 9.506, 13.789], [-0.965, 7.145, 14.214], [0.663, 3.673, 14.305], [-0.532, 5.249, 15.673], [2.972, 4.396, 15.75], [-1.89, 8.621, 15.879], [0.697, 1.96, 15.876], [-2.588, 2.443, 16.115], [-3.982, 6.11, 16.275], [-0.716, 1.003, 17.449], [-1.987, 4.728, 17.454], [-3.326, 8.372, 17.677], [-4.504, 3.842, 17.734], [0.594, 5.669, 17.713], [-5.81, 7.448, 17.85], [-3.819, 6.072, 19.354], [-6.425, 5.193, 19.258], [2.566, 4.352, 19.314], [-0.002, 3.431, 19.212], [-2.46, 2.506, 19.204], [-1.287, 6.987, 19.159], [-3.174, 8.352, 20.762], [-4.429, 3.724, 20.795], [-0.64, 1.166, 20.793], [-5.777, 7.48, 20.806], [-1.909, 4.742, 20.774], [0.61, 5.75, 20.775], [-6.418, 5.185, 22.266], [2.586, 4.309, 22.22], [-0.04, 3.418, 22.302], [-2.516, 2.518, 22.359], [-1.351, 6.954, 22.36], [-3.875, 6.076, 22.359]]}, "structure_relaxed_in_r2scan": {"lattice_angstrom": [[3.846, 5.44, 0.0], [-7.693, 5.44, 0.0], [-2.792, 1.836, 39.592]], "species": ["Pt", "Pt", "Pt", "Pt", "Pt", "Si", "Sn", "Pt", "Si", "Sn", "Sn", "Pt", "Pt", "Pt", "Si", "Pt", "Si", "Pt", "Si", "Si", "Pt", "Si", "Si", "Si", "Pt", "Si", "Pt", "Si", "Pt", "Si", "Si", "Pt", "Si", "Si", "Si", "Si", "Si", "Si", "Si", "Si", "Si", "Si", "Si", "Si", "Si", "Si", "Si", "Si", "Si", "Si", "Si", "Si", "Si", "Si", "Si", "Si", "Si", "Si", "Si", "Si", "Si", "Si", "Si", "Si", "Si", "Si", "Si", "Si", "Si", "Si", "Si", "Si", "Si", "Si", "Si", "Si", "Si", "Si", "Si", "Si", "Si", "Si", "Si", "Si", "Si", "Si", "Si", "Si", "Si", "Si", "Pt", "Si", "Pt", "Si", "Pt", "Pt", "Si", "Si", "Pt", "Si", "Pt", "Pt", "Si", "Pt", "Pt", "Pt", "Si", "Sn", "Si", "Si", "Sn", "Sn", "Pt", "Pt", "Pt", "Pt", "Pt", "Pt", "Pt", "Sn", "Pt", "Sn", "Pt", "Sn", "Pt", "Pt", "Pt", "Pt", "Pt", "Pt", "Pt", "Sn", "Pt", "Sn", "Pt", "Sn"], "cartesian_positions_angstrom": [[-4.11, 9.293, -15.814], [-0.466, 6.584, -15.746], [-3.148, 5.701, -15.683], [-1.688, 1.952, -15.532], [1.011, 2.883, -15.451], [1.753, 5.105, -14.748], [-4.21, 3.509, -14.624], [-5.842, 5.705, -14.429], [-0.108, 1.68, -13.733], [-3.971, 7.563, -13.842], [-1.47, 5.306, -13.615], [1.272, 6.587, -12.793], [-4.172, 10.19, -12.999], [0.709, 3.796, -12.755], [-5.329, 5.142, -12.146], [-3.44, 3.654, -12.075], [-1.126, 2.795, -11.611], [-3.04, 6.39, -11.613], [-0.722, 7.094, -11.342], [2.49, 3.804, -11.001], [-6.915, 4.951, -10.31], [-1.846, 4.783, -10.316], [-5.181, 6.963, -10.22], [-1.006, 1.188, -9.933], [0.624, 5.184, -10.233], [-2.943, 7.864, -9.73], [-4.576, 3.264, -9.468], [-2.897, 4.604, -8.248], [0.824, 1.686, -8.268], [-3.085, 10.158, -7.928], [0.625, 6.966, -8.714], [-3.717, 6.859, -7.501], [0.68, 4.263, -7.974], [-1.398, 2.682, -7.638], [-1.225, 8.946, -7.154], [-4.923, 9.018, -7.104], [-1.804, 7.019, -5.981], [-5.85, 6.874, -5.888], [-1.962, 1.408, -5.73], [-4.184, 5.189, -5.845], [-0.132, 0.001, -5.687], [-0.003, 5.433, -5.923], [-3.846, 4.08, -3.846], [-3.846, 9.519, -3.846], [0.0, 4.08, -3.846], [-1.923, 8.159, -3.846], [1.923, 2.72, -3.846], [-1.923, 2.72, -3.846], [-1.923, 6.8, -1.923], [-5.77, 6.8, -1.923], [-1.923, 1.36, -1.923], [-3.846, 5.44, -1.923], [0.0, 0.0, -1.923], [0.0, 5.44, -1.923], [-3.846, 4.08, 0.0], [-3.846, 9.519, 0.0], [0.0, 4.08, 0.0], [-1.923, 8.159, 0.0], [1.923, 2.72, 0.0], [-1.923, 2.72, 0.0], [-1.923, 6.8, 1.923], [-5.77, 6.8, 1.923], [-1.923, 1.36, 1.923], [-3.846, 5.44, 1.923], [0.0, 0.0, 1.923], [0.0, 5.44, 1.923], [-3.846, 4.08, 3.846], [-3.846, 9.519, 3.846], [0.0, 4.08, 3.846], [-1.923, 8.159, 3.846], [1.923, 2.72, 3.846], [-1.923, 2.72, 3.846], [-1.948, 6.761, 5.714], [-5.775, 6.815, 5.812], [-1.934, 1.319, 5.712], [-3.869, 5.428, 5.802], [-0.003, -0.0, 5.776], [-0.02, 5.418, 5.776], [-1.968, 8.179, 7.547], [-1.949, 2.636, 7.615], [-0.051, 4.042, 7.697], [-3.866, 4.005, 7.698], [-5.791, 8.185, 7.757], [-3.86, 9.563, 7.731], [-1.728, 7.014, 9.525], [1.895, 6.699, 9.524], [-0.061, 5.353, 9.657], [-7.642, 5.46, 9.72], [-5.868, 7.054, 9.853], [-3.926, 4.549, 10.023], [-3.675, 6.765, 10.801], [-2.285, 3.092, 10.953], [-1.44, 8.527, 11.392], [-3.704, 9.351, 11.56], [-0.374, 4.273, 11.742], [1.881, 2.801, 11.9], [-1.883, 6.036, 12.278], [0.767, 5.882, 13.125], [3.095, 5.542, 13.158], [-3.971, 4.078, 13.203], [-2.126, 2.634, 13.331], [-3.93, 6.344, 13.644], [-6.351, 6.646, 13.612], [-2.47, 9.533, 13.831], [-0.97, 7.169, 14.198], [0.722, 3.72, 14.291], [-0.495, 5.286, 15.649], [3.021, 4.435, 15.708], [-1.871, 8.619, 15.888], [0.73, 2.052, 15.898], [-2.549, 2.497, 16.069], [-3.934, 6.13, 16.274], [-0.703, 1.043, 17.388], [-1.953, 4.738, 17.405], [-3.305, 8.384, 17.67], [-4.451, 3.843, 17.691], [0.601, 5.764, 17.675], [-5.776, 7.443, 17.849], [-3.814, 6.073, 19.447], [-6.398, 5.199, 19.264], [2.588, 4.394, 19.305], [0.04, 3.504, 19.204], [-2.366, 2.513, 19.23], [-1.287, 6.979, 19.159], [-3.172, 8.376, 20.798], [-4.398, 3.67, 20.738], [-0.602, 1.166, 20.839], [-5.777, 7.542, 20.816], [-1.883, 4.757, 20.828], [0.632, 5.786, 20.808], [-6.327, 5.213, 22.238], [2.61, 4.347, 22.264], [-0.017, 3.425, 22.345], [-2.501, 2.526, 22.419], [-1.344, 6.988, 22.401], [-3.833, 6.024, 22.437]]}}, {"contact_face": "(100)", "contact_strains_percent": [1.4, -4.5], "area_angstrom2": 62.8, "formula": "Pt47Si81Sn12", "electron_barrier_eV": 0.68, "hole_barrier_eV": 0.44, "interface_energy_J_per_m2": -0.83, "rough_electron_barriers_at_the_semiconductors_upper_and_lower_faces_from_the_field_in_its_middle_eV": [0.56, 0.8], "depth_of_the_deepest_atom_whose_bonding_differs_from_the_bulks_angstrom": 3.8, "k_mesh": [6, 2, 1], "largest_force_eV_per_angstrom": 0.078, "relaxation_settled": true, "thickest_mixed_layer_angstrom": 3.7, "contact_atoms": 59, "contact_atoms_over_3.6_angstrom_from_the_semiconductors": 29, "structure_from_the_learned_potential": {"lattice_angstrom": [[0.0, 5.44, 0.0], [-11.539, 0.0, 0.0], [-3.47, -0.801, 40.898]], "species": ["Sn", "Sn", "Sn", "Sn", "Pt", "Pt", "Pt", "Pt", "Pt", "Pt", "Pt", "Pt", "Pt", "Pt", "Si", "Pt", "Si", "Si", "Si", "Si", "Si", "Pt", "Pt", "Si", "Pt", "Si", "Si", "Si", "Si", "Si", "Si", "Si", "Si", "Si", "Si", "Si", "Si", "Si", "Si", "Si", "Si", "Si", "Si", "Si", "Si", "Si", "Si", "Si", "Si", "Si", "Si", "Si", "Si", "Si", "Si", "Si", "Si", "Si", "Si", "Si", "Si", "Si", "Si", "Si", "Si", "Si", "Si", "Si", "Si", "Si", "Si", "Si", "Si", "Si", "Si", "Si", "Si", "Si", "Si", "Si", "Si", "Si", "Si", "Si", "Si", "Si", "Si", "Si", "Si", "Si", "Si", "Pt", "Si", "Pt", "Si", "Pt", "Si", "Pt", "Pt", "Si", "Pt", "Si", "Pt", "Si", "Si", "Pt", "Si", "Pt", "Pt", "Pt", "Pt", "Pt", "Sn", "Sn", "Sn", "Sn", "Pt", "Pt", "Pt", "Pt", "Pt", "Pt", "Pt", "Pt", "Sn", "Sn", "Sn", "Sn", "Pt", "Pt", "Pt", "Pt", "Pt", "Pt", "Pt", "Pt", "Pt", "Pt", "Pt", "Pt"], "cartesian_positions_angstrom": [[-9.011, 1.553, -17.899], [-3.206, 1.716, -17.74], [-5.898, 4.476, -17.767], [-0.16, 4.3, -17.674], [-0.322, 1.577, -17.769], [-6.223, 1.74, -17.705], [-2.991, 4.546, -17.725], [-8.576, 4.212, -17.54], [-4.632, 3.044, -15.818], [-10.148, 0.291, -15.806], [-1.803, 2.941, -15.736], [-1.479, 0.201, -15.396], [-8.18, 2.313, -15.379], [-5.555, 0.363, -15.311], [-8.066, 4.673, -15.157], [-10.757, 3.09, -14.837], [-3.461, 4.735, -14.672], [-6.201, 2.541, -14.197], [-0.992, 1.876, -13.761], [-11.351, 5.077, -13.648], [-9.694, 1.444, -13.428], [-3.423, 2.718, -13.262], [-7.489, 0.48, -13.252], [-4.864, 0.631, -12.943], [-5.92, 2.566, -11.833], [-1.756, 2.633, -11.623], [-4.289, 4.211, -11.619], [-7.65, 4.201, -11.618], [-11.524, 4.146, -11.487], [-9.579, 2.802, -11.486], [-5.785, 1.455, -9.717], [-1.939, 1.333, -9.663], [-3.892, 5.436, -9.623], [-7.655, 5.454, -9.606], [-9.558, 1.398, -9.593], [-11.505, 0.066, -9.588], [-1.928, 2.723, -7.733], [-5.767, 2.71, -7.714], [0.008, 4.084, -7.702], [-3.852, 4.077, -7.702], [-9.598, 2.738, -7.669], [-7.674, 4.091, -7.686], [-1.921, 1.369, -5.787], [-9.614, 1.358, -5.763], [-5.762, 1.365, -5.777], [-0.003, 0.001, -5.771], [-7.685, 0.004, -5.764], [-3.842, 0.001, -5.775], [0.0, 4.08, -3.846], [-7.693, 4.08, -3.846], [-3.846, 4.08, -3.846], [-9.616, 2.72, -3.846], [-5.77, 2.72, -3.846], [-1.923, 2.72, -3.846], [-9.616, 1.36, -1.923], [-5.77, 1.36, -1.923], [-1.923, 1.36, -1.923], [-7.693, 0.0, -1.923], [-3.846, 0.0, -1.923], [0.0, 0.0, -1.923], [-7.693, 4.08, 0.0], [-3.846, 4.08, 0.0], [0.0, 4.08, 0.0], [-5.77, 2.72, 0.0], [-1.923, 2.72, 0.0], [-9.616, 2.72, 0.0], [-5.77, 1.36, 1.923], [-1.923, 1.36, 1.923], [-9.616, 1.36, 1.923], [-3.846, 0.0, 1.923], [0.0, 0.0, 1.923], [-7.693, 0.0, 1.923], [-3.846, 4.08, 3.846], [0.0, 4.08, 3.846], [-7.693, 4.08, 3.846], [-1.923, 2.72, 3.846], [-9.616, 2.72, 3.846], [-5.77, 2.72, 3.846], [-1.912, 1.334, 5.666], [-9.573, 1.372, 5.821], [-5.794, 1.384, 5.856], [0.04, 0.006, 5.817], [-7.677, -0.023, 5.714], [-3.88, 0.012, 5.768], [-3.955, 4.057, 7.662], [-0.602, 4.509, 7.912], [-9.021, 2.298, 7.961], [-2.092, 2.693, 7.534], [-7.75, 4.264, 7.738], [-1.863, 0.828, 8.885], [-6.302, 2.088, 8.118], [-5.734, 4.108, 9.148], [-3.563, 5.093, 9.902], [-7.853, 0.599, 9.257], [0.039, 3.981, 10.139], [-9.883, 2.239, 10.194], [-0.633, 1.609, 10.678], [-5.247, 1.273, 10.495], [-2.202, 3.413, 10.989], [-8.976, 4.495, 10.678], [-7.305, 2.889, 11.304], [-6.015, 4.81, 11.752], [-10.805, 5.542, 11.886], [-4.041, 2.326, 12.276], [-8.956, 1.712, 12.462], [-3.841, 4.921, 12.55], [-1.2, 4.497, 12.845], [-1.727, 1.444, 12.866], [-8.036, 5.011, 12.984], [-4.11, 1.391, 14.474], [-9.592, 1.124, 14.656], [-0.904, 3.561, 14.944], [-9.568, 3.762, 14.963], [-3.744, 3.939, 15.035], [-6.659, 0.778, 14.995], [-0.809, 0.855, 15.218], [-10.905, 4.938, 17.03], [-8.055, 2.254, 16.81], [-5.216, 5.05, 16.963], [-2.382, 2.249, 16.976], [-8.061, 4.961, 16.973], [-5.24, 2.337, 16.837], [-2.315, 4.974, 17.069], [-10.892, 2.23, 17.04], [-9.463, 3.579, 19.064], [-6.636, 0.858, 19.019], [-3.791, 3.62, 19.014], [-0.864, 0.872, 19.06], [-9.477, 0.862, 19.085], [-6.636, 3.51, 18.991], [-3.772, 0.954, 19.049], [-0.855, 3.557, 19.07], [-10.969, 4.92, 21.128], [-8.053, 2.243, 21.152], [-5.189, 4.938, 20.999], [-2.306, 2.242, 21.181], [-8.042, 4.969, 21.12], [-5.193, 2.216, 21.139], [-2.334, 4.931, 21.04], [-10.944, 2.217, 21.068]]}, "structure_relaxed_in_r2scan": {"lattice_angstrom": [[0.0, 5.44, 0.0], [-11.539, 0.0, 0.0], [-3.51, -0.764, 40.885]], "species": ["Sn", "Sn", "Sn", "Sn", "Pt", "Pt", "Pt", "Pt", "Pt", "Pt", "Pt", "Pt", "Pt", "Pt", "Si", "Pt", "Si", "Si", "Si", "Si", "Si", "Pt", "Pt", "Si", "Pt", "Si", "Si", "Si", "Si", "Si", "Si", "Si", "Si", "Si", "Si", "Si", "Si", "Si", "Si", "Si", "Si", "Si", "Si", "Si", "Si", "Si", "Si", "Si", "Si", "Si", "Si", "Si", "Si", "Si", "Si", "Si", "Si", "Si", "Si", "Si", "Si", "Si", "Si", "Si", "Si", "Si", "Si", "Si", "Si", "Si", "Si", "Si", "Si", "Si", "Si", "Si", "Si", "Si", "Si", "Si", "Si", "Si", "Si", "Si", "Si", "Si", "Si", "Si", "Si", "Si", "Si", "Pt", "Si", "Pt", "Si", "Pt", "Si", "Pt", "Pt", "Si", "Pt", "Si", "Pt", "Si", "Si", "Pt", "Si", "Pt", "Pt", "Pt", "Pt", "Pt", "Sn", "Sn", "Sn", "Sn", "Pt", "Pt", "Pt", "Pt", "Pt", "Pt", "Pt", "Pt", "Sn", "Sn", "Sn", "Sn", "Pt", "Pt", "Pt", "Pt", "Pt", "Pt", "Pt", "Pt", "Pt", "Pt", "Pt", "Pt"], "cartesian_positions_angstrom": [[-8.983, 1.557, -17.892], [-3.186, 1.672, -17.691], [-5.891, 4.482, -17.746], [-0.13, 4.254, -17.61], [-0.32, 1.52, -17.808], [-6.169, 1.727, -17.716], [-2.972, 4.5, -17.793], [-8.61, 4.225, -17.581], [-4.651, 3.051, -15.81], [-10.086, 0.322, -15.768], [-1.797, 2.942, -15.733], [-1.509, 0.212, -15.412], [-8.143, 2.326, -15.382], [-5.54, 0.375, -15.274], [-8.031, 4.654, -15.193], [-10.737, 3.104, -14.857], [-3.426, 4.689, -14.642], [-6.193, 2.506, -14.16], [-0.959, 1.877, -13.759], [-11.385, 5.079, -13.67], [-9.674, 1.436, -13.457], [-3.452, 2.731, -13.236], [-7.523, 0.412, -13.245], [-4.859, 0.629, -12.906], [-5.932, 2.576, -11.802], [-1.763, 2.631, -11.622], [-4.292, 4.22, -11.58], [-7.684, 4.168, -11.584], [-11.532, 4.146, -11.506], [-9.608, 2.788, -11.492], [-5.797, 1.446, -9.682], [-1.951, 1.349, -9.654], [-3.891, 5.444, -9.601], [-7.677, 5.458, -9.607], [-9.583, 1.394, -9.598], [-11.527, 0.062, -9.602], [-1.934, 2.727, -7.726], [-5.776, 2.716, -7.706], [-0.005, 4.088, -7.707], [-3.858, 4.076, -7.689], [-9.612, 2.74, -7.678], [-7.688, 4.092, -7.687], [-1.924, 1.369, -5.786], [-9.618, 1.361, -5.769], [-5.768, 1.366, -5.773], [-0.006, 0.001, -5.775], [-7.69, 0.006, -5.766], [-3.846, 0.005, -5.772], [0.0, 4.08, -3.846], [-7.693, 4.08, -3.846], [-3.846, 4.08, -3.846], [-9.616, 2.72, -3.846], [-5.77, 2.72, -3.846], [-1.923, 2.72, -3.846], [-9.616, 1.36, -1.923], [-5.77, 1.36, -1.923], [-1.923, 1.36, -1.923], [-7.693, 0.0, -1.923], [-3.846, 0.0, -1.923], [0.0, 0.0, -1.923], [-7.693, 4.08, 0.0], [-3.846, 4.08, 0.0], [0.0, 4.08, 0.0], [-5.77, 2.72, 0.0], [-1.923, 2.72, 0.0], [-9.616, 2.72, 0.0], [-5.77, 1.36, 1.923], [-1.923, 1.36, 1.923], [-9.616, 1.36, 1.923], [-3.846, 0.0, 1.923], [0.0, 0.0, 1.923], [-7.693, 0.0, 1.923], [-3.846, 4.08, 3.846], [0.0, 4.08, 3.846], [-7.693, 4.08, 3.846], [-1.923, 2.72, 3.846], [-9.616, 2.72, 3.846], [-5.77, 2.72, 3.846], [-1.901, 1.342, 5.67], [-9.56, 1.384, 5.83], [-5.781, 1.38, 5.856], [0.054, 0.014, 5.803], [-7.66, -0.029, 5.728], [-3.868, 0.023, 5.756], [-3.937, 4.107, 7.683], [-0.587, 4.543, 7.894], [-8.984, 2.298, 7.976], [-2.086, 2.723, 7.532], [-7.732, 4.275, 7.775], [-1.842, 0.857, 8.871], [-6.216, 1.994, 8.174], [-5.718, 4.024, 9.172], [-3.553, 5.155, 9.916], [-7.856, 0.601, 9.281], [0.009, 3.982, 10.118], [-9.893, 2.256, 10.206], [-0.633, 1.614, 10.688], [-5.255, 1.282, 10.532], [-2.208, 3.44, 10.978], [-8.989, 4.486, 10.682], [-7.354, 2.848, 11.309], [-6.041, 4.77, 11.711], [-10.812, 5.513, 11.889], [-4.011, 2.286, 12.315], [-8.969, 1.67, 12.492], [-3.857, 4.966, 12.514], [-1.238, 4.482, 12.854], [-1.732, 1.434, 12.833], [-8.028, 5.014, 12.99], [-4.073, 1.379, 14.544], [-9.653, 1.087, 14.703], [-0.926, 3.57, 14.959], [-9.604, 3.749, 14.882], [-3.771, 3.958, 14.99], [-6.651, 0.824, 14.957], [-0.864, 0.87, 15.201], [-10.896, 4.947, 16.98], [-8.074, 2.294, 16.744], [-5.226, 5.064, 16.935], [-2.374, 2.256, 16.997], [-8.071, 5.002, 16.922], [-5.238, 2.351, 16.847], [-2.344, 4.972, 17.063], [-10.913, 2.239, 17.047], [-9.486, 3.584, 19.056], [-6.644, 0.871, 18.984], [-3.803, 3.596, 19.013], [-0.877, 0.915, 19.064], [-9.478, 0.861, 19.055], [-6.688, 3.514, 18.931], [-3.776, 0.932, 19.019], [-0.832, 3.625, 19.05], [-10.962, 4.945, 21.136], [-8.058, 2.248, 21.15], [-5.205, 4.926, 20.94], [-2.321, 2.257, 21.159], [-8.039, 4.972, 21.071], [-5.209, 2.205, 21.088], [-2.339, 4.936, 21.032], [-10.95, 2.239, 21.052]]}}], "notes_on_the_results": {"notes": ["at hole barriers under 0.25 eV the Fermi level is inside r²SCAN's own valence band, whose holes may hold the barrier up", "in all of its cells the two crystals have mixed, so the interface isn't abrupt: the barrier there is that of the mixed layer found, and not of the contact's own crystal and face, and the interface energy includes the heat of that reaction, as far as this thin cell and short search let it go", "the search could add or remove atoms at the chemical potentials given, as if from a reservoir, and the interface energy includes what that gained; had the two crystals been their only source, with pure elements left over, the same cells would give −0.76 J/m², or less if those elements reacted in turn"]}, "run_times": ["structure search with the learned potential PET-MAD, 3 runs (87 to 140 atoms): 542 to 619 s each on 16 vCPUs (AMD EPYC).", "r²SCAN relaxation in our DFT code, 3 runs (87 to 140 atoms): 93 to 213 s each on 16 vCPUs (AMD EPYC, Intel Xeon).", "r²SCAN single point in our DFT code (87 atoms): 163 s on 16 vCPUs (AMD EPYC).", "r²SCAN single point in our DFT code, 2 runs (136 to 140 atoms): 235 to 261 s each on 16 vCPUs (AMD EPYC)."]}